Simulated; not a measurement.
{"formula": "LaTeF", "space_group": "P6_3/mmc", "property": "electronic permittivity and Born charges", "method": {"name": "HSE06 perturbation theory, with the ions held, on the structure from r²SCAN", "program": "dft", "known_error": "In our tests of HSE06 on 19 crystals without moments, the electronic permittivity was typically 2% from the measured one, and at worst 35% too low."}, "notes": ["The indices and the reflectance, at normal incidence, hold well below the gap and above the vibrations, and the polarisability is by Clausius and Mossotti's relation. A single permittivity is a mean over directions, and the single index and the reflectance follow from the mean electronic permittivity. The principal indices are listed lowest first, and the birefringence is their spread.", "Tensors have x along a and y in the plane of a and b, and a Born tensor is that of the atom at its site's listed position, with a row for each direction of the field.", "The structure's stability wasn't tested in HSE06.", "The values leave out spin–orbit coupling.", "The remaining notes are on the crystal's structure and ground state.", "The gap in r²SCAN is typically 20 to 30% too narrow, by our tests.", "With spin–orbit coupling a gap in r²SCAN is usually too narrow, so it needn't be nearer the real one than the gap without."], "caution": "Some of these results are doubtful; see the notes after them.", "structure": {"cell": {"a": 4.312, "c": 9.073}, "sites": [["La", "2c", "1/3", "2/3", 0.25], ["Te", "2a", 0, 0, 0], ["F", "2d", "1/3", "2/3", 0.75]], "relaxed_in": "r²SCAN", "starting_structure": "a calculated one, made by putting other elements into a structure from the Materials Project or the Crystallography Open Database and relaxing it with the learned potential PET-OMat"}, "values": {"electronic_permittivity": 6.67, "refractive_index": 2.58, "principal_refractive_indices": [2.538, 2.538, 2.671], "birefringence": 0.133, "reflectance_below_the_gap": 0.195, "electronic_polarisability_Å3_per_formula_unit": 11.4, "electronic_permittivity_tensor": [[6.44, 0, 0], [0, 6.44, 0], [0, 0, 7.13]], "born_charges_e": [{"site": "La", "mean": 4.37, "tensor": [[4.33, 0, 0], [0, 4.33, 0], [0, 0, 4.46]]}, {"site": "Te", "mean": -2.49, "tensor": [[-2.21, 0, 0], [0, -2.21, 0], [0, 0, -3.06]]}, {"site": "F", "mean": -1.88, "tensor": [[-2.12, 0, 0], [0, -2.12, 0], [0, 0, -1.41]]}]}, "ground_state": {"method": "r²SCAN", "program": "dft", "energy_above_hull_meV_per_atom": 9, "magnetic_order": "none"}, "notes_on_the_results": {"notes": ["Where the gap without exact exchange is narrow or closed, as it is here, HSE06's electronic permittivity can be far off.", "The remaining notes are on the crystal's structure and ground state.", "The crystal lies 9 meV per atom above another structure of this formula, one from OQMD in space group P-6m2."]}, "run_times": {"this_property": ["HSE06 single point (6 atoms, 75 k-points): 9 s on 16 vCPUs (AMD EPYC).", "HSE06 DFPT permittivity and Born charges with their ground state (6 atoms, 75 k-points, 256-point k-mesh for the field's response in a reduced basis, 400-point k-mesh for the sum of the electric susceptibility, 18-point k-mesh for the exact exchange in that response): 8.1 min on 16 vCPUs (AMD EPYC).", "Together these used 2.2 vCPU-hours."]}}